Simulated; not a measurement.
{"formula": "FePd3Sb8", "space_group": "R-3", "property": "electric field gradients and quadrupole couplings", "method": {"name": "r²SCAN", "program": "dft", "known_error": "In our tests on 74 crystals, none a known magnet or with a U, 83 quadrupole couplings lay typically 10% from the measured ones, but small ones can be far off, and in four salts with nearly degenerate d orbitals Fe's Mössbauer splittings were mostly 1.6 to 3 times too large."}, "notes": ["The gradients are for atoms at rest. Vzz is the tensor's principal value of largest size. A coupling is the size of eQVzz/h, for the isotope's tabulated quadrupole moment Q (Stone, IAEA, INDC(NDS)-0833, 2021). A site's number counts its element's sites in the structure's order.", "Spin–orbit coupling is left out, which can move the gradients at and beside Sb. In our tests it moved some heavy elements' by next to nothing, and Bi's in Bi₂Se₃ by over half.", "The remaining notes are on the crystal's structure and ground state.", "r²SCAN puts the magnetic metals Cr, Fe and Co too low in energy beside many of their compounds, so one that has been made can seem unstable, most of all where that element is among its competing phases.", "r²SCAN can give a metal moments that are too large, or that the real one lacks, and can choose the wrong order."], "caution": "Some of these results are doubtful; see the notes after them.", "structure": {"cell": {"a": 9.199, "c": 11.251}, "sites": [["Fe", "3a", 0, 0, 0], ["Pd", "9e", 0.5, 0, 0], ["Sb", "6c", 0, 0, 0.3738], ["Sb", "18f", 0.0012, 0.247, 0.1224]], "relaxed_in": "r²SCAN", "starting_structure": "a calculated one, made by putting other elements into a structure from the Materials Project or the Crystallography Open Database and relaxing it with the learned potential PET-OMat"}, "values": {"sites": {"Fe": {"Vzz_1e21_V_per_m2": null}, "Pd": {"Vzz_1e21_V_per_m2": null}, "Sb1": {"Vzz_1e21_V_per_m2": 6.15, "asymmetry": 0.01, "Vzz_axis": "along c (towards a neighbouring Sb)", "isotope": "121Sb", "quadrupole_coupling_size_MHz": 80.7, "highest_NQR_line_MHz": 24.2}, "Sb2": {"Vzz_1e21_V_per_m2": -9.58, "asymmetry": 0.77, "isotope": "121Sb", "quadrupole_coupling_size_MHz": 126, "highest_NQR_line_MHz": 34.6}}}, "ground_state": {"method": "r²SCAN", "program": "dft", "energy_above_hull_meV_per_atom": 47, "magnetic_order": "antiferromagnetic"}, "notes_on_the_results": {"notes": ["In 10²¹ V/m², Vzz comes out as −6.72 (asymmetry 0.12) at Fe and −2.24 (asymmetry 0.52) at Pd. That isn't given as a value, since it changes much with the k-points.", "At Sb1, a coarser mesh of k-points changes the gradient by 10%.", "At Sb2, a coarser mesh of k-points changes the gradient by 12%.", "By Löwdin's projections, Sb1's p orbital along the axis of Vzz holds 1.00 electrons, and the two across it 1.14 each on average; Sb2's p orbital along the axis of Vzz holds 1.19 electrons, and the two across it 1.06 each on average. These counts move charge from anions to cations, so they compare only between sites with like neighbours, and to about 0.03 electron. In our tests an imbalance of under 0.2 electron followed the gradient poorly.", "The gradients are those of the magnetic state, whose order, uneven filling of the orbitals or slight distortion can give a site a gradient or an asymmetry that the structure's symmetry forbids. Where it makes a site's atoms differ, the largest is given. Vzz runs from −9.58 to −9.29 at Sb2. An NQR line leaves out the hyperfine field of that order, which would split it."]}, "run_times": {"this_property": ["r²SCAN single point with electric field gradients, 2 runs (24 atoms, spin-polarised): 2.9 min (160 k-points) and 90 min (350 k-points) on 32 vCPUs.", "r²SCAN single point with electric field gradients, with its SCF unconverged (24 atoms, 160 k-points, spin-polarised): 13 min on 16 vCPUs (AMD EPYC).", "r²SCAN single point, with its SCF unconverged (24 atoms, 160 k-points, spin-polarised): 9.6 min on 16 vCPUs (AMD EPYC).", "r²SCAN single point (24 atoms, 160 k-points, spin-polarised): 34 min on 32 vCPUs (AMD EPYC).", "Together these used 74 vCPU-hours."]}}